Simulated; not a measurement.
{"formula": "SrSn(PO4)2", "space_group": "P-3", "property": "band gap", "method": {"name": "HSE06, without phonons or spin–orbit coupling, but for the values that name the coupling", "program": "dft", "known_error": "In our tests on crystals other than halides to which it gave 4 to 6 eV, HSE06 missed 14 measured band gaps by 0.4 eV on average, nearly always too narrow, and 28 edges of absorption by as much, either way."}, "notes": ["HSE06's band edges were sought on its k-mesh, at points where the ground state's bands lie at or near their edges, and where its own levels pointed to a narrower gap. So a place that symmetry doesn't fix is usually taken from those bands, and is only rough.", "The change that spin–orbit coupling makes to the gap is from HSE06 made self-consistent with it.", "Coordinates of k are in the reciprocal axes of the conventional cell."], "caution": "The crystal's structure or ground state is in some doubt; see the notes after the results.", "structure": {"cell": {"a": 4.87, "c": 7.466}, "sites": [["Sr", "1a", 0, 0, 0], ["Sn", "1b", 0, 0, 0.5], ["P", "2d", "1/3", "2/3", 0.2594], ["O", "2d", "1/3", "2/3", 0.0576], ["O", "6g", 0.0574, 0.3475, 0.3277]], "relaxed_in": "r²SCAN", "starting_structure": "a calculated one from the Alexandria database"}, "values": {"band_gap_eV": 5.87, "gap_type": "indirect", "valence_top_at": "A", "conduction_bottom_at": "Γ", "least_direct_gap_eV": 6.15, "least_direct_gap_at": "near k = (0, 0, 0.08)", "band_gap_with_spin_orbit_eV": 5.86, "least_direct_gap_with_spin_orbit_eV": 6.14}, "measured": ["Measured on SrSn(PO4)2 (phase not stated): optical gap 3.76 eV (UV absorption edge, UV-Vis absorption)."], "ground_state": {"method": "r²SCAN", "program": "dft", "energy_above_hull_meV_per_atom": 27, "band_gap_eV": 4.73, "band_gap_with_spin_orbit_eV": 4.72, "magnetic_order": "none"}, "notes_on_the_results": {"notes": ["The remaining notes are on the crystal's structure and ground state.", "The crystal lies 27 meV per atom above another structure of this formula, a measured one (COD 7001617) in space group C2/c."]}, "run_times": {"this_property": ["HSE06 single point with band energies, 2 runs (12 atoms): 10 s (24 k-points, bands at 1 k-point) and 13 s (36 k-points, bands at 4 k-points) on 16 vCPUs (AMD EPYC).", "HSE06+SOC single point with band energies (12 atoms, 24 k-points, bands at 1 k-point): 47 s on 16 vCPUs (AMD EPYC).", "Together these used 19 vCPU-minutes."]}}